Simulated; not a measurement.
{"formula": "Cu6Au5Sb", "space_group": "Immm", "property": "plasma frequency and Fermi velocity", "method": {"name": "r²SCAN", "program": "The DFT code and BoltzTraP2 26.3.1", "known_error": "In our tests on 28 metals, its plasma frequencies missed the measured ones by 13% in the median and were mostly too high, most of all in the magnets Fe and FeSn, at 1.7 and 2.6 times the measured."}, "notes": ["BoltzTraP2 interpolated the bands from 4063 irreducible k-points. The sums over the Fermi surface are at 300 K, without spin–orbit coupling. The plasma frequency is Drude's, unscreened. All electrons are taken to have one mean free path λ, which isn't calculated. Correlations that make electrons heavier are left out."], "values": {"plasma_frequency_eV": 5.97, "rms_fermi_velocity_1e5_m_per_s": 8.52, "resistivity_times_mean_free_path_1e-16_ohm_m2": 12.3, "lowest_plasma_frequency_eV": 5.63, "highest_plasma_frequency_eV": 6.53, "resistivity_times_mean_free_path_along_best_axis_1e-16_ohm_m2": 10.6, "resistivity_times_mean_free_path_along_worst_axis_1e-16_ohm_m2": 13.8}, "structure": {"cell": {"a": 4.15, "b": 6.975, "c": 12.456}, "sites": [["Cu", "4g", 0, 0.2422, 0], ["Cu", "8l", 0, 0.2533, 0.331], ["Au", "2b", 0, 0.5, 0.5], ["Au", "4i", 0, 0, 0.1661], ["Au", "4j", 0.5, 0, 0.3302], ["Sb", "2c", 0.5, 0.5, 0]], "relaxed_in": "r²SCAN", "starting_structure": "a calculated one from the Alexandria database"}, "ground_state": {"method": "r²SCAN", "program": "dft", "energy_above_hull_meV_per_atom": 50, "magnetic_order": "none"}, "notes_on_the_results": {"notes": ["The plasma frequency is 6.53 eV along a, 5.70 along b and 5.63 along c, with a root mean square of 5.97. On their own k-mesh, these sums have 0.28 states per eV and atom at the Fermi level.", "The resistivity times λ is 10.6 × 10⁻¹⁶ Ω m² along a, 12.9 along b and 13.8 along c, with a harmonic mean of 12.3."]}, "run_times": {"this_property": ["r²SCAN single point with band energies, 15 runs (12 atoms, 240 k-points): from 7 s (bands at 93 k-points) to 49 s (bands at 677 k-points) on 16 vCPUs, summing to 6.7 min.", "BoltzTraP2, band interpolation and Boltzmann transport, 4 runs (12 atoms, 6 bands): from 11 s (192 irreducible k-points) to 19 s (1,319 irreducible k-points) on 4 vCPUs (AMD EPYC), summing to 56 s.", "BoltzTraP2, band interpolation and Boltzmann transport (12 atoms, 6 bands, 4,063 irreducible k-points): 61 s on 32 vCPUs (Intel Xeon).", "Together these used 2.4 vCPU-hours."]}}